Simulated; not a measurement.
{"formula": "YOF", "space_group": "Pnma", "property": "point defect", "of": {"defect": "interstitial Y"}, "method": {"name": "HSE06 supercell at one k-point, with the atoms held where r²SCAN left them after a search in PBEsol, and corrected for its size", "program": "VASP 6.6.1, with our DFT code for the band gap and the permittivities, and pydefect 0.10.1 for the correction"}, "notes": ["Charges from +3 to −1 were calculated, in a supercell of 96 atoms whose images lie 11.0 Å apart. There, at one mean-value k-point, away from Γ, VASP relaxed 15 defect structures with PBEsol, and then, with r²SCAN, the best at each charge that the defect held. A relaxation stops, often at its first step in the second functional, once it is predicted to gain under 4 meV more in the first or 8 meV in the second, and that gain is counted. One that runs out of steps may have up to 50 meV left. The size correction (after Kumagai and Oba) uses a static permittivity of 8.4 to 13.8 by axis.", "Each charge's spin was chosen at a k-point that splits degenerate levels, and in PBEsol unless another came close there, so a higher one may be the true one. Only its likeliest places were calculated, so a lower one may have been missed. Only the nearest neighbours are listed, so longer bonds may be left out.", "The remaining notes are on the crystal's structure and ground state.", "The gap in r²SCAN is typically 20 to 30% too narrow, by our tests."], "caution": "Some of these results are doubtful; see the notes after them.", "values": {"host_band_gap_eV": 6.66, "stable_charges": [3, 2, 1, 0, -1], "transition_levels": [{"charges": "+3/+2", "above_valence_band_eV": 4.18, "below_conduction_band_eV": 2.48}, {"charges": "+2/+1", "above_valence_band_eV": 4.56, "below_conduction_band_eV": 2.1}, {"charges": "+1/0", "above_valence_band_eV": 5.7, "below_conduction_band_eV": 0.96}, {"charges": "0/-1", "above_valence_band_eV": 6.13, "below_conduction_band_eV": 0.53}]}, "structure": {"cell": {"a": 10.961, "b": 3.697, "c": 4.064}, "sites": [["Y", "4c", 0.1014, 0.25, 0.2467], ["O", "4c", 0.0165, 0.25, 0.7449], ["F", "4c", 0.2736, 0.25, 0.5884]], "relaxed_in": "r²SCAN", "starting_structure": "a calculated one from the Alexandria database"}, "ground_state": {"method": "r²SCAN", "program": "our DFT code", "energy_above_hull_meV_per_atom": 19, "magnetic_order": "none"}, "notes_on_the_results": {"notes": ["VASP then ran HSE06 on five of the defect's structures and on the perfect cell, with the atoms held. Those are the states that were stable in r²SCAN or might become so, and the hybrid hasn't tested any other charge. The valence-band top is the perfect cell's highest level, moved by r²SCAN's step from its k-point to the true top, and the gap of 6.7 eV is HSE06's by our DFT code.", "As the Fermi level rises through the gap, the defect's charge goes from +3 to +2, then +1, then 0, then −1. (+3/+2) lies 4.18 eV above the valence-band top and 2.48 eV below the conduction-band bottom. (+2/+1) lies 4.56 eV above the valence-band top and 2.10 eV below the conduction-band bottom. (+1/0) lies 5.70 eV above the valence-band top and 0.96 eV below the conduction-band bottom. (0/−1) lies 6.13 eV above the valence-band top and 0.53 eV below the conduction-band bottom.", "Counting from the valence-band top, the study from r²SCAN's energies, in the same gap, has (+3/+2) at 4.05 eV; (+2/+1) at 4.44 eV; (+1/0) at 5.52 eV; (0/−1) at 5.93 eV.", "At a charge of +3, it has 3 O at 2.13 to 2.20 Å and 4 F at 2.21 to 2.36 Å. At a charge of +2, with one unpaired electron and 75% of the atoms' spin on two Y, it has 4 O at 2.22 to 2.52 Å and 4 F at 2.22 to 2.41 Å. At a charge of +1, with two unpaired electrons and 49% of the atoms' spin on one Y, it has 4 F at 2.29 to 2.48 Å and 4 O at 2.30 to 2.53 Å. At a charge of 0, with one unpaired electron and 41% of the atoms' spin on one Y, it has 4 O at 2.31 to 2.53 Å and 4 F at 2.32 to 2.53 Å. At a charge of −1, it has 4 O at 2.31 to 2.50 Å, 4 F at 2.37 to 2.55 Å and 1 Y at 2.81 Å.", "In the study in r²SCAN, the last electron at a charge of −1 is bound hardly more deeply, if at all, than one that traps itself in the perfect crystal, which gains 0.69 eV with its self-interaction avoided. So it may belong or pass to the host, and that charge may not be stable. HSE06 often makes so wide a gap too narrow, by a few tenths of an eV or, in the widest, by over 2 eV, so levels may lie further from one edge or both than is given, and one just inside the true gap may be missed.", "The remaining notes are on the crystal's structure and ground state.", "The crystal lies 19 meV per atom above another structure of this formula, a measured one (COD 2106385) in space group R-3m."], "on_the_method": {"known_error": "This sort of defect wasn't checked systematically, but donors' levels deeper than 0.1 eV were 0.3 eV from measured ones on average, and anion vacancies' 0.5 eV."}}, "run_times": {"this_property": ["Our DFT code, r²SCAN single point (12 atoms, 60 k-points): 7 s on 4 vCPUs (AMD EPYC).", "Our DFT code, HSE06 single point (12 atoms, 36 k-points): 25 s on 16 vCPUs (AMD EPYC).", "Our DFT code, r²SCAN single point with band energies (12 atoms, 120 k-points, bands at 4 k-points): 13 s on 4 vCPUs (AMD EPYC).", "Our DFT code, r²SCAN DFPT Γ-point phonons, permittivity and Born charges with their ground state (12 atoms, 60 k-points, further k-points of its own for the field's response): 19 s on 16 vCPUs (AMD EPYC).", "pydefect, finite-size charge corrections, 22 runs: 2 to 4 s each on 4 vCPUs, summing to 59 s.", "Its runs, timed or not, include those on the perfect crystal, and the semilocal search for the defect's structures."]}}